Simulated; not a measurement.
{"material": "amorphous Al₇₁Si₂₉ oxynitride with 17% N", "family": "silicate glasses and oxynitrides", "design": {"base": "Al", "second": "Si", "second_percent": 29, "third": null, "third_percent": 0, "fourth": null, "fourth_percent": 0, "nitrogen": 17}, "nominal_atomic_percent": {"Al": 28.22, "N": 10.24, "O": 50.01, "Si": 11.53}, "method": "One cell of this glass, which learned potentials quenched from the melt and DFT then relaxed. One cell's values scatter about the glass's. Springs kept the hot anions from pairing. So fast a quench leaves more disorder than a real glass has, and the composition may really crystallise or unmix. VASP then calculated the cells in r²SCAN+rVV10 at one k-point, without spin. A cell counts as relaxed if no force is over 0.15 eV/Å. A learned potential proposes how the ions follow a strain or a field, and directions in which it slides are pinned. That can leave one cell's modulus a fifth too high. The moduli are Voigt's averages, an upper bound. Neighbours are counted within 1.32 times the cation's usual distance to its three nearest anions, and their means are over the cations. The mean bond length averages each kind of bond's median. The formation energy is from the elements' crystals and molecules, whose runs had their own cutoff and k-meshes, with no correction. The electrons' responses are plain r²SCAN's. The spectrum is of independent electrons on a finer mesh, with the empty bands raised by HSE06's shift. Tauc's line is fitted where α is 30,000 to 200,000 per cm, and no gap is given where it ends well below the cells' lowest transitions. The index is at 633 nm, from ε∞ in a finite field, with that spectrum's dispersion.", "check_against_measurements": {"summary": "Against measurements on dense films and bulk glasses of oxides and oxynitrides, this method's mean error, and its root-mean-square error in a change, were: density 1% low and 5% (45 cases); Young's modulus 18% low and 21% (29 cases); index 1% high and 3% (34 cases); dielectric constant κ 3% low and 37% (76 cases); Tauc gap 13% low and 23% (31 cases, and 1 with no value). Over amorphous materials of all sorts, they were 1% high and 2% for 50 bond lengths, and 1% high and 13% for 53 coordination numbers. No formation energy or thermal conductivity was compared.", "properties": {"density": {"bar": "met", "least_change_taken_as_resolved": "12%"}, "Young's modulus": {"bar": "missed, with an error in a change of 21% (23% among films), against a bar of 11% and 64% for predicting no change", "least_change_taken_as_resolved": "26%"}, "refractive index": {"bar": "missed, with an error in a change of 4.1% among films, against a bar of 3.5% and 19% for predicting no change", "least_change_taken_as_resolved": "7%"}, "dielectric constant κ": {"bar": "missed, with an error in a change of 37% (45% among films), against a bar of 15% and 90% for predicting no change", "least_change_taken_as_resolved": "57%"}, "Tauc gap": {"bar": "missed, with an error in a change of 23%, against a bar of 9% and 39% for predicting no change", "least_change_taken_as_resolved": "26%"}, "mean bond length": {"bar": "missed, with an error in a change of 2.7% among films, against a bar of 2% and 22% for predicting no change", "least_change_taken_as_resolved": "4%"}, "mean coordination number": {"bar": "missed, with an error in a change of 13% (15% among films), against a bar of 10% and 69% for predicting no change", "least_change_taken_as_resolved": "17%"}}}, "atoms_in_the_cell": {"Al": 28, "N": 10, "O": 49, "Si": 11}, "density_g_per_cm3": 3.075, "youngs_modulus_gpa": 168.217, "mean_coordination": 4.359, "mean_bond_length_angstrom": 1.781, "formation_energy_ev_per_atom": -2.774, "static_dielectric_constant": 8.912, "refractive_index": 1.728, "tauc_gap_ev": 5.225, "bulk_modulus_gpa": 121.934, "shear_modulus_gpa": 66.223, "electronic_dielectric_constant": 2.936, "hse06_gap_between_levels_at_gamma_ev": 4.892, "failures": [], "structure_from_the_learned_potential": {"cubic_cell_side_angstrom": 10.252, "positions_angstrom": {"Al": [[7.937, 1.436, 7.236], [6.223, 5.918, 8.443], [4.102, 3.88, 2.262], [7.891, 3.994, 6.8], [7.401, 2.88, 2.368], [9.492, 5.374, 8.854], [8.087, 0.459, 10.112], [3.99, 3.677, 9.402], [9.34, 5.086, 2.244], [3.985, 10.057, 6.167], [1.235, 9.949, 3.11], [3.344, 6.808, 2.264], [7.96, 0.088, 4.653], [9.07, 2.429, 4.518], [6.627, 9.076, 7.644], [0.534, 0.268, 6.229], [9.906, 7.889, 7.444], [9.876, 7.971, 4.178], [2.902, 8.608, 10.005], [1.604, 4.637, 0.38], [7.65, 7.64, 9.712], [0.665, 2.628, 2.497], [4.409, 0.773, 9.01], [9.702, 5.5, 5.36], [0.983, 0.12, 9.128], [5.497, 8.715, 1.431], [8.53, 8.164, 1.947], [5.994, 2.308, 4.966]], "N": [[4.723, 5.615, 2.155], [7.346, 1.669, 3.925], [8.143, 8.72, 3.703], [5.474, 8.986, 3.293], [0.282, 8.459, 2.466], [0.082, 4.023, 9.716], [9.07, 0.969, 5.88], [7.547, 4.712, 1.941], [0.936, 1.793, 7.976], [6.811, 7.382, 1.259]], "O": [[8.6, 2.814, 8.126], [3.108, 3.723, 0.736], [0.733, 2.45, 4.364], [3.797, 8.229, 1.219], [7.276, 1.529, 1.037], [5.598, 10.093, 0.243], [1.105, 8.74, 10.242], [8.61, 3.986, 5.175], [4.756, 0.911, 4.891], [7.844, 5.897, 9.253], [4.235, 5.819, 5.738], [4.434, 0.831, 2.118], [5.667, 3.99, 4.595], [2.901, 3.511, 3.486], [9.537, 6.689, 0.935], [5.015, 10.134, 7.605], [0.509, 6.682, 8.551], [0.747, 4.332, 1.955], [0.489, 9.568, 4.721], [0.529, 9.413, 7.649], [9.744, 1.126, 9.806], [3.626, 2.307, 8.178], [2.592, 3.271, 6.108], [6.06, 7.697, 8.68], [7.407, 0.316, 8.452], [2.726, 6.997, 3.881], [1.907, 6.472, 1.081], [6.702, 2.511, 6.589], [9.179, 2.921, 2.726], [9.229, 5.147, 7.14], [1.042, 4.949, 4.947], [3.131, 7.469, 8.779], [3.925, 8.402, 5.801], [9.794, 7.298, 5.813], [2.438, 0.661, 6.381], [4.999, 2.131, 9.982], [1.054, 1.043, 2.032], [6.775, 9.19, 5.771], [2.831, 0.027, 9.421], [2.471, 4.933, 8.873], [9.403, 6.201, 3.642], [5.569, 2.883, 2.056], [2.861, 9.864, 3.706], [6.441, 6.663, 4.586], [6.558, 5.258, 6.78], [8.334, 8.229, 8.089], [5.231, 4.814, 9.208], [2.084, 6.686, 6.582], [8.394, 9.089, 0.403]], "Si": [[4.37, 0.009, 3.49], [5.712, 5.399, 5.341], [6.598, 8.262, 4.344], [1.866, 3.638, 4.714], [3.19, 7.025, 5.423], [10.04, 2.593, 8.948], [2.37, 2.124, 7.188], [0.666, 7.592, 1.106], [6.333, 5.806, 1.746], [5.569, 1.456, 1.093], [2.155, 6.374, 8.169]]}}, "structure_relaxed_by_dft": {"cubic_cell_side_angstrom": 10.24, "positions_angstrom": {"Al": [[7.924, 1.436, 7.231], [6.199, 5.917, 8.429], [4.092, 3.865, 2.257], [7.881, 3.997, 6.799], [7.394, 2.871, 2.365], [9.472, 5.377, 8.857], [8.086, 0.458, 10.103], [3.988, 3.668, 9.388], [9.323, 5.048, 2.251], [3.98, 10.05, 6.162], [1.222, 9.932, 3.102], [3.332, 6.794, 2.246], [7.977, 0.079, 4.648], [9.056, 2.434, 4.524], [6.626, 9.067, 7.633], [0.541, 0.271, 6.215], [9.899, 7.885, 7.442], [9.865, 7.954, 4.17], [2.907, 8.601, 9.987], [1.606, 4.632, 0.383], [7.639, 7.63, 9.706], [0.671, 2.635, 2.509], [4.423, 0.769, 9.006], [9.689, 5.502, 5.362], [0.989, 0.12, 9.121], [5.489, 8.703, 1.428], [8.522, 8.132, 1.939], [5.995, 2.292, 4.952]], "N": [[4.709, 5.6, 2.151], [7.357, 1.657, 3.913], [8.134, 8.705, 3.689], [5.464, 8.979, 3.284], [0.281, 8.441, 2.457], [0.074, 4.026, 9.723], [9.067, 0.98, 5.88], [7.532, 4.694, 1.925], [0.939, 1.806, 7.972], [6.797, 7.364, 1.253]], "O": [[8.589, 2.819, 8.116], [3.102, 3.7, 0.73], [0.728, 2.451, 4.378], [3.789, 8.215, 1.215], [7.273, 1.524, 1.038], [5.584, 10.08, 0.235], [1.11, 8.732, 10.223], [8.599, 3.994, 5.174], [4.752, 0.907, 4.883], [7.819, 5.888, 9.234], [4.222, 5.808, 5.728], [4.419, 0.828, 2.108], [5.664, 3.976, 4.584], [2.889, 3.496, 3.477], [9.513, 6.684, 0.921], [5.018, 10.124, 7.593], [0.509, 6.679, 8.551], [0.76, 4.335, 1.961], [0.475, 9.555, 4.711], [0.532, 9.408, 7.639], [9.733, 1.125, 9.788], [3.635, 2.303, 8.17], [2.611, 3.275, 6.104], [6.047, 7.693, 8.659], [7.402, 0.319, 8.447], [2.721, 6.989, 3.866], [1.903, 6.456, 1.064], [6.699, 2.51, 6.574], [9.174, 2.955, 2.737], [9.224, 5.147, 7.14], [1.045, 4.95, 4.958], [3.136, 7.451, 8.769], [3.928, 8.394, 5.784], [9.775, 7.294, 5.81], [2.432, 0.665, 6.373], [5.007, 2.14, 9.967], [1.032, 1.045, 2.032], [6.785, 9.178, 5.767], [2.836, 0.032, 9.406], [2.467, 4.913, 8.854], [9.396, 6.183, 3.637], [5.558, 2.872, 2.065], [2.844, 9.86, 3.7], [6.427, 6.655, 4.581], [6.54, 5.249, 6.775], [8.325, 8.222, 8.085], [5.211, 4.83, 9.221], [2.075, 6.689, 6.574], [8.374, 9.077, 0.409]], "Si": [[4.356, 0.007, 3.48], [5.703, 5.386, 5.332], [6.589, 8.256, 4.331], [1.87, 3.64, 4.718], [3.181, 7.02, 5.412], [10.03, 2.602, 8.943], [2.373, 2.131, 7.184], [0.661, 7.58, 1.094], [6.316, 5.787, 1.737], [5.564, 1.454, 1.093], [2.148, 6.362, 8.161]]}}, "run_times": ["melt and quench on the learned potential PET-MAD-S 1.6 (with VASP's single points, to correct its pressure), 6 runs (98 to 103 atoms): 6,072 to 8,156 s each on 4 vCPUs (AMD EPYC).", "r²SCAN+rVV10 relaxation in VASP, 6 runs (98 to 103 atoms): 197 to 497 s each on 16 vCPUs (AMD EPYC, Intel Xeon).", "r²SCAN response to a field in VASP, 4 runs (98 to 103 atoms): 327 to 1,293 s each on 16 vCPUs (AMD EPYC, Intel Xeon).", "r²SCAN+rVV10 force constants in VASP, 4 runs (98 to 103 atoms): 349 to 757 s each on 16 vCPUs (AMD EPYC).", "r²SCAN+rVV10 elastic constants in VASP, 6 runs (98 to 103 atoms): 580 to 853 s each on 16 vCPUs (AMD EPYC, Intel Xeon).", "HSE06 levels in VASP, 4 runs (98 to 103 atoms): 124 to 142 s each on 16 vCPUs (AMD EPYC).", "r²SCAN optical spectrum in VASP, 4 runs (98 to 103 atoms): 367 to 632 s each on 16 vCPUs (AMD EPYC, Intel Xeon)."]}